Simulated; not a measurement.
{"material": "amorphous Ge₈₁Al₁₂Ti₇ oxide", "family": "optical oxide films and glasses", "design": {"base": "Ge", "second": "Al", "second_percent": 12, "third": "Ti", "third_percent": 7, "fourth": null, "fourth_percent": 0}, "nominal_atomic_percent": {"Al": 4.08, "Ge": 27.55, "O": 65.99, "Ti": 2.38}, "method": "One cell of this glass, which learned potentials quenched from the melt and DFT then relaxed. One cell's values scatter about the glass's. Springs kept the hot anions from pairing. So fast a quench leaves more disorder than a real glass has, and the composition may really crystallise or unmix. VASP then calculated the cells in r²SCAN+rVV10 at one k-point, without spin. A cell counts as relaxed if no force is over 0.15 eV/Å. A learned potential proposes how the ions follow a strain or a field, and directions in which it slides are pinned. That can leave one cell's modulus a fifth too high. The moduli are Voigt's averages, an upper bound. Neighbours are counted within 1.32 times the cation's usual distance to its three nearest anions, and their means are over the cations. The mean bond length averages each kind of bond's median. The formation energy is from the elements' crystals and molecules, whose runs had their own cutoff and k-meshes, with no correction. The electrons' responses are plain r²SCAN's. The spectrum is of independent electrons on a finer mesh, with the empty bands raised by HSE06's shift. Tauc's line is fitted where α is 30,000 to 200,000 per cm, and no gap is given where it ends well below the cells' lowest transitions. The index is at 633 nm, from ε∞ in a finite field, with that spectrum's dispersion.", "check_against_measurements": {"summary": "Against measurements on dense films and bulk glasses of oxides and oxynitrides, this method's mean error, and its root-mean-square error in a change, were: density 1% low and 5% (45 cases); Young's modulus 18% low and 21% (29 cases); index 1% high and 3% (34 cases); dielectric constant κ 3% low and 37% (76 cases); Tauc gap 13% low and 23% (31 cases, and 1 with no value). Over amorphous materials of all sorts, they were 1% high and 2% for 50 bond lengths, and 1% high and 13% for 53 coordination numbers. No formation energy or thermal conductivity was compared.", "properties": {"density": {"bar": "met", "least_change_taken_as_resolved": "12%"}, "Young's modulus": {"bar": "missed, with an error in a change of 21% (23% among films), against a bar of 11% and 64% for predicting no change", "least_change_taken_as_resolved": "26%"}, "refractive index": {"bar": "missed, with an error in a change of 4.1% among films, against a bar of 3.5% and 19% for predicting no change", "least_change_taken_as_resolved": "7%"}, "dielectric constant κ": {"bar": "missed, with an error in a change of 37% (45% among films), against a bar of 15% and 90% for predicting no change", "least_change_taken_as_resolved": "57%"}, "Tauc gap": {"bar": "missed, with an error in a change of 23%, against a bar of 9% and 39% for predicting no change", "least_change_taken_as_resolved": "26%"}, "mean bond length": {"bar": "missed, with an error in a change of 2.7% among films, against a bar of 2% and 22% for predicting no change", "least_change_taken_as_resolved": "4%"}, "mean coordination number": {"bar": "missed, with an error in a change of 13% (15% among films), against a bar of 10% and 69% for predicting no change", "least_change_taken_as_resolved": "17%"}}}, "atoms_in_the_cell": {"Al": 4, "Ge": 28, "O": 66, "Ti": 2}, "density_g_per_cm3": 3.45, "youngs_modulus_gpa": 47.256, "mean_coordination": 4.088, "mean_bond_length_angstrom": 1.754, "formation_energy_ev_per_atom": -1.931, "static_dielectric_constant": 5.99, "refractive_index": 1.637, "tauc_gap_ev": 5.24, "bulk_modulus_gpa": 31.013, "shear_modulus_gpa": 18.963, "electronic_dielectric_constant": 2.622, "hse06_gap_between_levels_at_gamma_ev": 4.665, "failures": [], "structure_from_the_learned_potential": {"cubic_cell_side_angstrom": 11.733, "positions_angstrom": {"Al": [[2.755, 0.217, 4.874], [1.794, 2.938, 4.927], [0.483, 4.48, 10.675], [5.077, 2.261, 4.8]], "Ge": [[1.355, 8.331, 2.267], [7.874, 2.733, 8.504], [6.426, 3.549, 2.252], [10.487, 10.189, 2.426], [0.807, 1.28, 7.551], [10.551, 8.379, 11.63], [3.884, 10.363, 9.441], [11.285, 6.147, 8.476], [9.686, 7.127, 5.999], [4.001, 1.835, 9.771], [0.285, 5.806, 1.76], [5.494, 7.209, 5.946], [0.795, 8.971, 8.991], [6.428, 9.319, 7.912], [7.344, 6.05, 3.747], [10.511, 3.524, 7.078], [7.073, 0.353, 6.496], [5.941, 10.516, 0.338], [9.283, 10.153, 5.093], [7.532, 7.972, 10.688], [3.95, 8.906, 1.759], [6.922, 1.822, 11.374], [2.34, 4.03, 8.057], [0.662, 0.82, 2.717], [11.43, 5.071, 4.591], [6.072, 6.42, 1.087], [0.445, 10.309, 6.199], [3.105, 9.046, 5.089]], "O": [[6.571, 6.582, 11.142], [4.768, 9.235, 8.465], [0.994, 0.702, 9.144], [6.409, 3.622, 8.461], [3.274, 1.917, 4.858], [1.696, 2.706, 6.89], [6.888, 10.993, 7.871], [2.298, 9.682, 9.469], [3.84, 3.014, 8.48], [8.007, 11.272, 5.266], [10.27, 4.007, 5.418], [7.482, 4.344, 3.426], [3.015, 8.706, 3.318], [11.197, 6.711, 5.221], [5.111, 10.194, 1.879], [1.496, 6.655, 2.723], [9.241, 3.805, 8.22], [2.367, 8.958, 0.955], [8.412, 6.441, 5.047], [4.65, 7.416, 1.274], [0.183, 9.333, 3.008], [11.538, 9.061, 10.398], [11.677, 2.812, 10.66], [1.886, 11.526, 3.44], [6.885, 0.212, 0.342], [9.183, 7.524, 11.032], [0.817, 7.371, 8.291], [2.681, 1.957, 10.884], [0.702, 2.189, 3.794], [11.554, 7.443, 1.033], [5.479, 2.412, 3.115], [0.903, 4.772, 0.593], [5.49, 4.82, 1.447], [7.422, 6.834, 2.158], [4.0, 0.29, 8.896], [1.858, 4.541, 9.601], [10.085, 9.811, 0.783], [11.727, 10.035, 7.843], [7.45, 8.432, 9.017], [4.503, 10.366, 11.078], [10.845, 10.946, 5.324], [7.396, 2.85, 0.957], [9.79, 6.59, 7.663], [11.112, 5.73, 10.129], [3.762, 10.612, 5.316], [1.453, 0.112, 6.302], [3.819, 7.721, 5.902], [10.752, 0.137, 2.725], [8.067, 1.919, 10.061], [1.337, 4.591, 4.825], [6.475, 8.637, 6.309], [1.416, 9.026, 5.584], [9.192, 9.598, 3.439], [0.084, 4.655, 7.613], [5.787, 6.632, 4.321], [10.931, 1.812, 7.173], [5.669, 0.909, 5.708], [9.398, 8.83, 6.218], [0.859, 0.935, 0.97], [5.329, 2.182, 10.809], [10.895, 5.123, 2.9], [3.326, 5.029, 7.096], [8.055, 1.632, 7.158], [7.081, 9.246, 0.058], [5.383, 3.685, 5.743], [5.825, 6.074, 7.192]], "Ti": [[5.137, 4.372, 7.321], [0.966, 1.438, 10.941]]}}, "structure_relaxed_by_dft": {"cubic_cell_side_angstrom": 11.659, "positions_angstrom": {"Al": [[2.758, 0.214, 4.841], [1.754, 2.92, 4.887], [0.489, 4.406, 10.638], [5.024, 2.275, 4.779]], "Ge": [[1.343, 8.277, 2.244], [7.823, 2.766, 8.463], [6.419, 3.519, 2.246], [10.365, 10.09, 2.402], [0.822, 1.245, 7.509], [10.477, 8.29, 11.528], [3.891, 10.302, 9.378], [11.206, 6.109, 8.46], [9.598, 7.111, 6.006], [3.99, 1.845, 9.719], [0.281, 5.748, 1.757], [5.471, 7.171, 5.885], [0.786, 8.938, 8.922], [6.433, 9.272, 7.829], [7.313, 6.029, 3.703], [10.451, 3.49, 7.05], [7.014, 0.396, 6.455], [5.94, 10.434, 0.34], [9.177, 10.105, 5.062], [7.488, 7.869, 10.565], [3.922, 8.877, 1.719], [6.921, 1.8, 11.312], [2.297, 4.038, 8.003], [0.618, 0.781, 2.712], [11.348, 5.078, 4.581], [6.028, 6.379, 1.053], [0.418, 10.234, 6.117], [3.085, 8.973, 5.057]], "O": [[6.522, 6.479, 11.022], [4.789, 9.163, 8.424], [1.065, 0.646, 9.087], [6.348, 3.643, 8.47], [3.237, 1.923, 4.795], [1.668, 2.694, 6.831], [6.895, 10.951, 7.83], [2.307, 9.615, 9.379], [3.803, 2.997, 8.406], [7.928, 11.263, 5.195], [10.2, 3.985, 5.398], [7.489, 4.319, 3.408], [2.997, 8.647, 3.285], [11.117, 6.712, 5.227], [5.12, 10.135, 1.893], [1.503, 6.596, 2.71], [9.206, 3.824, 8.21], [2.329, 8.945, 0.926], [8.321, 6.425, 5.057], [4.605, 7.384, 1.203], [0.143, 9.25, 2.997], [11.463, 9.054, 10.337], [11.589, 2.746, 10.558], [1.85, 11.419, 3.439], [6.928, 0.178, 0.327], [9.134, 7.404, 10.916], [0.81, 7.328, 8.238], [2.663, 1.956, 10.833], [0.646, 2.161, 3.781], [11.512, 7.376, 0.999], [5.462, 2.382, 3.102], [0.881, 4.64, 0.645], [5.454, 4.784, 1.461], [7.393, 6.815, 2.112], [4.031, 0.304, 8.835], [1.867, 4.504, 9.58], [9.951, 9.697, 0.765], [11.632, 10.001, 7.776], [7.471, 8.361, 8.901], [4.472, 10.307, 11.035], [10.753, 10.896, 5.243], [7.41, 2.834, 0.961], [9.702, 6.553, 7.666], [11.065, 5.688, 10.119], [3.761, 10.534, 5.29], [1.452, 0.103, 6.238], [3.785, 7.647, 5.884], [10.623, 0.126, 2.663], [8.046, 1.896, 9.982], [1.331, 4.582, 4.787], [6.442, 8.622, 6.205], [1.393, 8.934, 5.546], [9.076, 9.487, 3.429], [0.115, 4.627, 7.579], [5.735, 6.589, 4.258], [10.853, 1.774, 7.188], [5.57, 0.926, 5.718], [9.319, 8.82, 6.237], [0.874, 0.877, 0.972], [5.303, 2.158, 10.797], [10.771, 5.141, 2.903], [3.3, 5.053, 7.066], [7.984, 1.711, 7.074], [7.035, 9.13, 0.027], [5.342, 3.71, 5.702], [5.823, 6.076, 7.169]], "Ti": [[5.1, 4.388, 7.291], [0.964, 1.385, 10.877]]}}, "run_times": ["melt and quench on the learned potential PET-MAD-S 1.6 (with VASP's single points, to correct its pressure), 6 runs (97 to 100 atoms): 3,890 to 18,913 s each on 4 vCPUs (AMD EPYC, Intel Xeon).", "r²SCAN+rVV10 relaxation in VASP, 6 runs (97 to 100 atoms): 973 to 2,611 s each on 16 vCPUs (AMD EPYC, Intel Xeon).", "r²SCAN response to a field in VASP, 4 runs (100 atoms): 1,407 to 3,068 s each on 16 vCPUs (AMD EPYC, Intel Xeon).", "r²SCAN response to a field in VASP (again, by damped steps, as the Born charges had missed their sum rule), 2 runs (100 atoms): 3,351 to 4,932 s each on 16 vCPUs (AMD EPYC).", "r²SCAN+rVV10 force constants in VASP, 4 runs (100 atoms): 1,453 to 2,046 s each on 16 vCPUs (AMD EPYC, Intel Xeon).", "r²SCAN+rVV10 elastic constants in VASP, 6 runs (97 to 100 atoms): 1,762 to 3,592 s each on 16 vCPUs (AMD EPYC, Intel Xeon).", "HSE06 levels in VASP, 4 runs (100 atoms): 287 to 363 s each on 16 vCPUs (AMD EPYC, Intel Xeon).", "r²SCAN optical spectrum in VASP, 4 runs (100 atoms): 975 to 1,537 s each on 16 vCPUs (AMD EPYC)."]}